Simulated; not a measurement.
{"series": "Al0.67Sc0.33N with 4 X on cation sites and 4 O on anion sites, in a cell of 48 formula units, stress-free", "what_changes": "the element X", "about": "These values are gathered from the members' own records, and the series may have further members that aren't given here. A pair of members is compared in the methods that have both. The methods disagree on it if two put it in opposite orders, each by more than any stated margin, and it's otherwise too close to tell if one is within that margin. Signs are counted likewise. A percentage is null where the mean size is within the margin. Agreement between methods doesn't show that they're right.", "quantities": [{"quantity": "the rock salt phase's energy over the wurtzite phase's, in meV per formula unit", "methods_and_checks": ["DFT, from structures that the learned potential PET-MAD proposed. Each semilocal functional has its own relaxations, and any other method is a single point on those of r²SCAN+rVV10. Rock salt's cations are always quasi-random. The nearest checks against measurements follow, for r²SCAN+rVV10. The dopant's share past which rock salt is lower than wurtzite, against where it first appears in films: 33% off on 4 values (mark 25%). This missed our marks. It's 49% against 35 to 40% in AlScN, 37% against 58% in ZnMgO, and 19% against 30% in AlCrN."], "members": [{"member": "Mg", "r²SCAN+rVV10": 73.1, "r²SCAN": 117.2, "PBEsol": 10.2, "LDA": -14.9, "HSE06": 88.2}, {"member": "Ca", "r²SCAN+rVV10": 127.0, "r²SCAN": 170.6, "PBEsol": 63.7, "LDA": 39.0, "HSE06": 146.4}, {"member": "Zn", "r²SCAN+rVV10": 119.4, "r²SCAN": 163.8, "PBEsol": 58.6, "LDA": 36.9, "HSE06": 135.9}, {"member": "Be", "r²SCAN+rVV10": 108.9, "r²SCAN": 150.9, "PBEsol": 42.4, "LDA": 19.1, "HSE06": 120.2}], "agreement": {"margin": 2.0, "all methods": {"on_each_member's_sign": {"agree": 3, "disagree": 1}, "on_each_pair's_order": {"agree": 6, "disagree": 0}}, "r²SCAN against r²SCAN+rVV10": {"on_each_member's_sign": {"agree": 4, "disagree": 0}, "on_each_pair's_order": {"agree": 6, "disagree": 0}, "mean_difference": 43.5, "mean_absolute_difference_as_percent_of_the_mean_size": 40.6, "mean_absolute_difference_in_changes_between_members_as_percent_of_their_mean_size": 4.5}, "PBEsol against r²SCAN+rVV10": {"on_each_member's_sign": {"agree": 4, "disagree": 0}, "on_each_pair's_order": {"agree": 6, "disagree": 0}, "mean_difference": -63.4, "mean_absolute_difference_as_percent_of_the_mean_size": 59.2, "mean_absolute_difference_in_changes_between_members_as_percent_of_their_mean_size": 10.2}, "LDA against r²SCAN+rVV10": {"on_each_member's_sign": {"agree": 3, "disagree": 1}, "on_each_pair's_order": {"agree": 6, "disagree": 0}, "mean_difference": -87.1, "mean_absolute_difference_as_percent_of_the_mean_size": 81.3, "mean_absolute_difference_in_changes_between_members_as_percent_of_their_mean_size": 12.7}, "HSE06 against r²SCAN+rVV10": {"on_each_member's_sign": {"agree": 4, "disagree": 0}, "on_each_pair's_order": {"agree": 6, "disagree": 0}, "mean_difference": 15.6, "mean_absolute_difference_as_percent_of_the_mean_size": 14.5, "mean_absolute_difference_in_changes_between_members_as_percent_of_their_mean_size": 14.9}}}, {"quantity": "the wurtzite phase's gap, in eV", "methods_and_checks": ["DFT, from structures that the learned potential PET-MAD proposed. Each semilocal functional has its own relaxations, and any other method is a single point on those of r²SCAN+rVV10. The gap counts a defect's level. The nearest checks against measurements follow. The HSE06 gap, against AlScN, AlBN, AlYN and ZnMgO films: 12% off on 13 values (mark 10%); the changes are 39% off; 7 of 8 go the right way. This missed our marks."], "members": [{"member": "Mg", "r²SCAN+rVV10": 3.44, "r²SCAN": 3.5, "PBEsol": 2.94, "LDA": 2.84, "HSE06": 4.34}, {"member": "Ca", "r²SCAN+rVV10": 3.4, "r²SCAN": 3.43, "PBEsol": 2.99, "LDA": 2.95, "HSE06": 4.3}, {"member": "Zn", "r²SCAN+rVV10": 3.25, "r²SCAN": 3.3, "PBEsol": 2.78, "LDA": 2.69, "HSE06": 4.15}, {"member": "Be", "r²SCAN+rVV10": 3.35, "r²SCAN": 3.38, "PBEsol": 2.87, "LDA": 2.83, "HSE06": 4.22}], "agreement": {"margin": 0.03, "all methods": {"on_each_member's_sign": {"agree": 4, "disagree": 0}, "on_each_pair's_order": {"agree": 4, "disagree": 1, "too_close_to_tell": 1}}, "r²SCAN against r²SCAN+rVV10": {"on_each_member's_sign": {"agree": 4, "disagree": 0}, "on_each_pair's_order": {"agree": 6, "disagree": 0}, "mean_difference": 0.0425, "mean_absolute_difference_as_percent_of_the_mean_size": 1.3, "mean_absolute_difference_in_changes_between_members_as_percent_of_their_mean_size": 17.7}, "PBEsol against r²SCAN+rVV10": {"on_each_member's_sign": {"agree": 4, "disagree": 0}, "on_each_pair's_order": {"agree": 5, "disagree": 1}, "mean_difference": -0.465, "mean_absolute_difference_as_percent_of_the_mean_size": 13.8, "mean_absolute_difference_in_changes_between_members_as_percent_of_their_mean_size": 45.2}, "LDA against r²SCAN+rVV10": {"on_each_member's_sign": {"agree": 4, "disagree": 0}, "on_each_pair's_order": {"agree": 4, "disagree": 1, "too_close_to_tell": 1}, "mean_difference": -0.532, "mean_absolute_difference_as_percent_of_the_mean_size": 15.8, "mean_absolute_difference_in_changes_between_members_as_percent_of_their_mean_size": 79.0}, "HSE06 against r²SCAN+rVV10": {"on_each_member's_sign": {"agree": 4, "disagree": 0}, "on_each_pair's_order": {"agree": 6, "disagree": 0}, "mean_difference": 0.892, "mean_absolute_difference_as_percent_of_the_mean_size": 26.6, "mean_absolute_difference_in_changes_between_members_as_percent_of_their_mean_size": 14.5}}}, {"quantity": "the barrier to uniform reversal by the layered hexagonal structure, in meV per formula unit", "methods_and_checks": ["DFT, from structures that the learned potential PET-MAD proposed. Each semilocal functional has its own relaxations, and any other method is a single point on those of r²SCAN+rVV10. A barrier is its top over the starting state, so it leaves out the larger climb from any lower structure on the way. Barriers have no measured values. The nearest checks against measurements follow, for r²SCAN+rVV10. The steepest slope of a uniform reversal's energy against its polarisation, in stress-free cells, against alloy films' coercive fields: 4.0 times as large on 9 values (mark 50%). This missed our marks. In clamped AlScN it's 6 times. Films switch by nuclei and moving walls. That slope's relative changes, against those of coercive fields: the changes are 39% off; 12 of 14 go the right way. This met our marks."], "members": [{"member": "Mg", "r²SCAN+rVV10": 75.2, "r²SCAN": 83.2, "PBEsol": 50.9, "LDA": 45.0, "HSE06": 75.7}, {"member": "Ca", "r²SCAN+rVV10": 97.9, "r²SCAN": 107.6, "PBEsol": 67.0, "LDA": 58.9, "HSE06": 99.1}, {"member": "Zn", "r²SCAN+rVV10": 89.7, "r²SCAN": 98.4, "PBEsol": 63.3, "LDA": 57.8, "HSE06": 89.6}, {"member": "Be", "r²SCAN+rVV10": 90.9, "r²SCAN": 101.1, "PBEsol": 58.4, "LDA": 50.5, "HSE06": 92.6}], "agreement": {"margin": 2.0, "all methods": {"on_each_member's_sign": {"agree": 4, "disagree": 0}, "on_each_pair's_order": {"agree": 4, "disagree": 1, "too_close_to_tell": 1}}, "r²SCAN against r²SCAN+rVV10": {"on_each_member's_sign": {"agree": 4, "disagree": 0}, "on_each_pair's_order": {"agree": 5, "disagree": 0, "too_close_to_tell": 1}, "mean_difference": 9.15, "mean_absolute_difference_as_percent_of_the_mean_size": 10.3, "mean_absolute_difference_in_changes_between_members_as_percent_of_their_mean_size": 11.0}, "PBEsol against r²SCAN+rVV10": {"on_each_member's_sign": {"agree": 4, "disagree": 0}, "on_each_pair's_order": {"agree": 5, "disagree": 0, "too_close_to_tell": 1}, "mean_difference": -28.5, "mean_absolute_difference_as_percent_of_the_mean_size": 32.3, "mean_absolute_difference_in_changes_between_members_as_percent_of_their_mean_size": 42.0}, "LDA against r²SCAN+rVV10": {"on_each_member's_sign": {"agree": 4, "disagree": 0}, "on_each_pair's_order": {"agree": 4, "disagree": 0, "too_close_to_tell": 2}, "mean_difference": -35.4, "mean_absolute_difference_as_percent_of_the_mean_size": 40.0, "mean_absolute_difference_in_changes_between_members_as_percent_of_their_mean_size": 54.4}, "HSE06 against r²SCAN+rVV10": {"on_each_member's_sign": {"agree": 4, "disagree": 0}, "on_each_pair's_order": {"agree": 5, "disagree": 0, "too_close_to_tell": 1}, "mean_difference": 0.825, "mean_absolute_difference_as_percent_of_the_mean_size": 1.0, "mean_absolute_difference_in_changes_between_members_as_percent_of_their_mean_size": 8.8}}}, {"quantity": "the barrier on the lowest free path found, in meV per formula unit", "methods_and_checks": ["DFT, from structures that the learned potential PET-MAD proposed. Each semilocal functional has its own relaxations, and any other method is a single point on those of r²SCAN+rVV10. A barrier is its top over the starting state, so it leaves out the larger climb from any lower structure on the way. On a free path the rows of atoms needn't reverse in step, so its barrier depends on the cell's size. The main method is r²SCAN+rVV10. The other methods have only the saddle that is highest in the main one. Barriers have no measured values. The nearest checks against measurements follow, for r²SCAN+rVV10. The steepest slope of a uniform reversal's energy against its polarisation, in stress-free cells, against alloy films' coercive fields: 4.0 times as large on 9 values (mark 50%). This missed our marks. In clamped AlScN it's 6 times. Films switch by nuclei and moving walls. That slope's relative changes, against those of coercive fields: the changes are 39% off; 12 of 14 go the right way. This met our marks."], "members": [{"member": "Mg", "note": "Its own record lists a doubt. In PBEsol and LDA no saddle was found near the free path's top, so it has no value there.", "r²SCAN+rVV10": 56.4, "r²SCAN": 58.8, "HSE06": 55.3}, {"member": "Ca", "r²SCAN+rVV10": 62.7, "r²SCAN": 63.9, "PBEsol": 52.0, "LDA": 48.8, "HSE06": 61.1}, {"member": "Zn", "r²SCAN+rVV10": 59.8, "r²SCAN": 60.1, "PBEsol": 52.1, "LDA": 50.4, "HSE06": 58.0}, {"member": "Be", "r²SCAN+rVV10": 48.9, "r²SCAN": 48.7, "PBEsol": 43.2, "LDA": 41.9, "HSE06": 47.0}], "agreement": {"margin": 2.0, "all methods": {"on_each_member's_sign": {"agree": 4, "disagree": 0}, "on_each_pair's_order": {"agree": 4, "disagree": 0, "too_close_to_tell": 2}}, "r²SCAN against r²SCAN+rVV10": {"on_each_member's_sign": {"agree": 4, "disagree": 0}, "on_each_pair's_order": {"agree": 5, "disagree": 0, "too_close_to_tell": 1}, "mean_difference": 0.925, "mean_absolute_difference_as_percent_of_the_mean_size": 1.8, "mean_absolute_difference_in_changes_between_members_as_percent_of_their_mean_size": 19.4}, "HSE06 against r²SCAN+rVV10": {"on_each_member's_sign": {"agree": 4, "disagree": 0}, "on_each_pair's_order": {"agree": 6, "disagree": 0}, "mean_difference": -1.6, "mean_absolute_difference_as_percent_of_the_mean_size": 2.8, "mean_absolute_difference_in_changes_between_members_as_percent_of_their_mean_size": 5.8}, "PBEsol against r²SCAN+rVV10": {"on_each_member's_sign": {"agree": 3, "disagree": 0}, "on_each_pair's_order": {"agree": 2, "disagree": 0, "too_close_to_tell": 1}, "mean_difference": -8.03, "mean_absolute_difference_as_percent_of_the_mean_size": 14.1, "mean_absolute_difference_in_changes_between_members_as_percent_of_their_mean_size": 36.2}, "LDA against r²SCAN+rVV10": {"on_each_member's_sign": {"agree": 3, "disagree": 0}, "on_each_pair's_order": {"agree": 2, "disagree": 0, "too_close_to_tell": 1}, "mean_difference": -10.1, "mean_absolute_difference_as_percent_of_the_mean_size": 17.7, "mean_absolute_difference_in_changes_between_members_as_percent_of_their_mean_size": 50.0}}}, {"quantity": "the polarisation that reverses by the layered hexagonal structure, in μC/cm²", "methods_and_checks": ["DFT, from structures that the learned potential PET-MAD proposed. Each semilocal functional has its own relaxations, and any other method is a single point on those of r²SCAN+rVV10. The nearest checks against measurements follow, for r²SCAN+rVV10. The polarisation, against the remanent one of AlScN, AlBN, AlYN, AlGdN, GaScN and ZnMgO films: 7% off on 15 values (mark 10%); the changes are 37% off; 6 of 6 go the right way. This met our marks."], "members": [{"member": "Mg", "r²SCAN+rVV10": 100.0, "r²SCAN": 101.2, "PBEsol": 97.2, "LDA": 96.5}, {"member": "Ca", "r²SCAN+rVV10": 99.0, "r²SCAN": 100.0, "PBEsol": 97.0, "LDA": 96.8}, {"member": "Zn", "r²SCAN+rVV10": 100.8, "r²SCAN": 102.0, "PBEsol": 98.3, "LDA": 97.9}, {"member": "Be", "r²SCAN+rVV10": 103.4, "r²SCAN": 104.4, "PBEsol": 100.8, "LDA": 100.4}], "agreement": {"margin": 0.3, "all methods": {"on_each_member's_sign": {"agree": 4, "disagree": 0}, "on_each_pair's_order": {"agree": 5, "disagree": 0, "too_close_to_tell": 1}}, "r²SCAN against r²SCAN+rVV10": {"on_each_member's_sign": {"agree": 4, "disagree": 0}, "on_each_pair's_order": {"agree": 6, "disagree": 0}, "mean_difference": 1.1, "mean_absolute_difference_as_percent_of_the_mean_size": 1.1, "mean_absolute_difference_in_changes_between_members_as_percent_of_their_mean_size": 5.7}, "PBEsol against r²SCAN+rVV10": {"on_each_member's_sign": {"agree": 4, "disagree": 0}, "on_each_pair's_order": {"agree": 5, "disagree": 0, "too_close_to_tell": 1}, "mean_difference": -2.48, "mean_absolute_difference_as_percent_of_the_mean_size": 2.5, "mean_absolute_difference_in_changes_between_members_as_percent_of_their_mean_size": 17.9}, "LDA against r²SCAN+rVV10": {"on_each_member's_sign": {"agree": 4, "disagree": 0}, "on_each_pair's_order": {"agree": 5, "disagree": 0, "too_close_to_tell": 1}, "mean_difference": -2.9, "mean_absolute_difference_as_percent_of_the_mean_size": 2.9, "mean_absolute_difference_in_changes_between_members_as_percent_of_their_mean_size": 28.6}}}]}